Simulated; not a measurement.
{"formula": "Rb4Mg2PbSn", "space_group": "Amm2", "property": "Bader charges", "method": {"name": "r²SCAN, with Bader's analysis of the density", "program": "our DFT code", "known_error": "In our tests on over 100 crystals, our DFT code's and VASP's mean charges of an element differed by 0.01 e in the median, and by about 0.3 e at most, in perchlorates, where our DFT code's match a calculation with all the electrons."}, "notes": ["A Bader charge is not an oxidation state: in a salt it's usually smaller, and in an alloy it also counts how the atoms share the space.", "Our own script averages the atoms' charges, and gives any maximum of the density on a bond between two like atoms of a non-metal or metalloid to those atoms.", "The values leave out spin–orbit coupling.", "The remaining notes are on the crystal's structure and ground state.", "Without spin–orbit coupling, the gap in r²SCAN of a compound of Pb, Bi or Po can be far wider than the real one, as it is in PbTe and Bi₂Te₃."], "structure": {"cell": {"a": 6.723, "b": 11.582, "c": 8.994}, "sites": [["Rb", "4d", 0, 0.1688, 0], ["Rb", "4e", 0.5, 0.1706, 0.2731], ["Mg", "4c", 0.2511, 0, 0.6397], ["Pb", "2a", 0, 0, 0.387], ["Sn", "2b", 0.5, 0, 0.8881]], "relaxed_in": "r²SCAN", "starting_structure": "a calculated one from the Open Quantum Materials Database"}, "values": {"mean_charges_e": {"Rb": 0.69, "Mg": 1.01, "Pb": -2.36, "Sn": -2.44}, "mean_basin_volumes_Å3": {"Rb": 35.5, "Mg": 22.1, "Pb": 82.3, "Sn": 81.5}}, "ground_state": {"method": "r²SCAN", "program": "our DFT code", "energy_above_hull_meV_per_atom": 0, "magnetic_order": "none"}, "run_times": {"this_property": ["Our DFT code, r²SCAN single point with Bader charges (8 atoms, 144 k-points): 34 s on 4 vCPUs (Intel Xeon)."]}}